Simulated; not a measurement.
{"formula": "YPt2B2C", "space_group": "I4/mmm", "property": "surface energy and work function", "of": {"face": "(1 1 2)", "termination": "B, with YPt2C at 0.65 Å beneath it as cut"}, "method": {"name": "r²SCAN on a slab", "program": "dft", "known_error": "In our r²SCAN tests, work functions were 0.2 eV too low on average and up to 0.7 (37 faces of 16 crystals), and five elements' mean surface energies within 21% of measurement; compounds' are untested."}, "notes": ["The surface stress is rough: in our test on one face of a metal, it went from 0.8 to 1.9 N/m with the mesh and the thickness.", "The slab is bare and stoichiometric. A learned potential (PET-OMat) chose its cut and starting positions, from which r²SCAN relaxed it. A reconstruction may have been missed, and no other thickness was tried.", "The values leave out spin–orbit coupling."], "values": {"surface_energy_J_per_m2": 1.26, "work_function_eV": 4.34, "tensile_surface_stress_averaged_over_directions_N_per_m": 2.0, "outer_atoms_move_out_from_slab_middle_A": {"B": -0.2}}, "structure": {"cell": {"a": 3.777, "c": 10.803}, "sites": [["Y", "2a", 0, 0, 0], ["Pt", "4d", 0, 0.5, 0.25], ["B", "4e", 0, 0, 0.3636], ["C", "2b", 0, 0, 0.5]], "relaxed_in": "r²SCAN", "starting_structure": "a calculated one from the Materials Cloud three-dimensional crystals database, as copied in the data set Massive Atomic Diversity", "slab": {"atoms": 30, "thickness_A": 12.0, "surface_cell": {"a": 5.34, "b": 6.03, "gamma": 90.0}}}, "ground_state": {"method": "r²SCAN", "program": "dft", "energy_above_hull_meV_per_atom": 62, "magnetic_order": "none"}, "notes_on_the_results": {"notes": ["The cut breaks 12.4 Pt–B (2.25 Å), 12.4 Y–B (3.05 Å), 12.4 Y–Pt (3.30 Å), 6.2 Pt–Pt (2.67 Å) and 6.2 Y–C (2.67 Å) bonds per nm², for the two new faces together."]}, "run_times": {"this_property": ["The learned potential PET-OMat, first guess at the structure, which DFT may not use (6 atoms): 13 s on 4 vCPUs (AMD EPYC).", "The learned potential PET-OMat, screening and relaxations of candidate slabs, 3 runs (at most 112 atoms): from 43 s (1 face) to 4.4 min (13 faces) on 16 vCPUs, summing to 5.9 min.", "r²SCAN relaxation in a fixed cell, 4 runs (cell with vacuum): from 24 s (30 atoms, 42 k-points, 5 steps) to 70 s (48 atoms, 30 k-points, 7 steps) on 16 vCPUs (AMD EPYC), summing to 3.3 min.", "r²SCAN single point, 6 runs: from 18 s (12 atoms, 1,452 k-points) to 74 s (24 atoms, 135 k-points, cell with vacuum) on 16 vCPUs (AMD EPYC), summing to 4.3 min.", "r²SCAN single point, 2 runs (6 atoms): 66 s (2,565 k-points) and 75 s (2,772 k-points) on 4 vCPUs (AMD EPYC).", "Together these used 3.8 vCPU-hours.", "These runs were for 4 cuts of its faces together."]}}